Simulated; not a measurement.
{"title": "First ligand exchange, on hydroxylated α-Al₂O₃(0001), with 15.3 bridging OH per nm²: AlMe₂(OiPr) monomer binds at O–H and loses OiPr as iPrOH", "sort": "first ligand exchange", "process": "Steps of this sort occur in a precursor's half-cycle of atomic layer deposition. These molecules and this surface are one of many combinations that were calculated for comparison, and need not be a working process.", "equation": "O–H* + AlMe₂(OiPr) → O–AlMe₂* + iPrOH", "notation": "A star marks what is bound to the surface. Me is methyl and OiPr is isopropoxo. AlMe₂(OiPr) arrives as a monomer. Such compounds can form dimers or chains, and the energies leave out what it takes to part those.", "surface": "hydroxylated α-Al₂O₃(0001), with 15.3 bridging OH per nm²", "molecules": ["AlMe₂(OiPr), isopropoxodimethylaluminium (DMAI)", "iPrOH, isopropanol"], "series": [{"series": "on several surfaces: AlMe₂(OiPr) monomer binds at X–H and loses OiPr as iPrOH", "what_changes": "the surface", "here": "hydroxylated α-Al₂O₃(0001), with 15.3 bridging OH per nm²"}, {"series": "on hydroxylated α-Al₂O₃(0001), with 15.3 bridging OH per nm²: AlMe₂L binds at O–H and loses L as HL", "what_changes": "the ligand L", "here": "OiPr (monomer)"}, {"series": "on hydroxylated α-Al₂O₃(0001), with 15.3 bridging OH per nm²: a precursor of Al binds at O–H and loses OiPr as iPrOH", "what_changes": "the rest of the precursor", "here": "AlMe₂(OiPr) monomer"}, {"series": "on hydroxylated α-Al₂O₃(0001), with 15.3 bridging OH per nm²: AlMe₂(OiPr) monomer binds at O–H and loses L as HL", "what_changes": "which ligand L reacts", "here": "OiPr"}], "method": {"slab": "The slab was cut from the bulk crystal, with 4 Al–O₃–Al layers, of which the lowest is held. Each outer Al was replaced by three H. Its back is bare and relaxed. The cell has r²SCAN+rVV10's own lattice constants. For this record DFT relaxed all but the 35 held atoms of the slab's 154 (Al₄₉H₂₁O₈₄), in a periodic cell of 12.58 by 12.58 Å at 120° (1.37 nm²) that is 25 Å high. Any DFT that went into making the slab beforehand, as for its lattice constants, was done in our DFT code, another plane-wave PAW code.", "dft": "Plane-wave PAW DFT in VASP 6.6.1, with a cutoff of 500 eV, the Γ point alone, Gaussian smearing of 0.01 eV and a dipole correction. Each gas is one molecule in a box, at the same cutoff. The PAW datasets are VASP's Al, C_GW_new, H_GW and O_GW_new, whose projectors are applied in real space on slabs. Structures were converged on r²SCAN+rVV10's own forces, to 0.03 eV/Å unless a doubt says otherwise, by our optimiser, in which a learned potential only chooses the next point. Each energy is then a single point from a fresh start, with its total moment held at a whole number. Where a closed shell on a slab had orbitals that polarise easily, or a narrow gap, a start with opposed moments was tried too, and a triplet if that won, if the gap was narrow or, in r²SCAN+rVV10, if one atom had filled and empty levels close together. A molecule with a small gap was tried at other total moments. Other methods began from r²SCAN+rVV10's moments, and on a slab kept an open shell's total. The lowest state is given, and that search can miss a lower one. The values in HSE06-D3(BJ), rev-vdW-DF2 and RPBE are such single points on r²SCAN+rVV10's structures, and not those methods' own minima or saddles. RPBE has no dispersion term, so can put a state that dispersion binds, as it does a large adsorbed molecule, far too high. Short launches in RPBE start each run, seed its spins, and print the charges of r²SCAN+rVV10's orbitals, which they then hold still. Their energies and forces, of which VASP can warn, aren't used.", "search": "Paths were searched with the potential PET-MAD (PET-MAD-S 1.6, learned from r²SCAN without spin), with D3(BJ) added. From 14 choices of reacting atoms it relaxed 213 poses with the bonds half made, tried to climb from 32 of them to saddles, and drove the bonds from 20 other starts, and found 28 paths, repeats included. The choices were of these sorts: at an OH bonded to two Al, with that group's own hydrogen; at an OH bonded to two Al, with the proton of a neighbour, an OH bonded to two Al; at an OH bonded to two Al, with that group's own hydrogen, from a start that also touches an OH bonded to two Al. A second learned potential made 192 further searches for saddles and relaxed 200 poses of the adsorbed gas. The path that is given began as the second potential's proposal. 5 of the lowest paths were then tried in DFT. The record gives one that runs downhill from the gas if there is one, and otherwise the lowest, preferring those without side reactions. Each saddle has a negative curvature in DFT, and was followed down on both sides. A lower path, or another reaction altogether, may exist. Any barrier between the gas and the path's start wasn't searched for in DFT.", "zero_point_terms": "They are harmonic, from the vibrations of 20 atoms at and around the reacting bonds, with all the others held. Each is for r²SCAN+rVV10's own states, and needn't suit a method whose value is between others. None is given for a value whose free molecule isn't wholly among those atoms. DFT's are from central differences of 0.03 Å, which soften the turning of an X–H, so that a free H₂'s or HF's reads up to about 200i cm⁻¹. "}, "known_errors": ["This sort of step missed our check against measurements. Against 4 measured apparent activation energies, of silanes with silica's OH and of water with Al–CH₃, with zero-point terms added, r²SCAN+rVV10 was off by 0.27 eV on average (31% of their mean size), and too low in 2. On the same structures the error was 0.26 eV (30%) in HSE06-D3(BJ), 0.28 eV (33%) in rev-vdW-DF2, 0.48 eV (56%) in RPBE. Of 5 differences over 0.3 eV between those cases, r²SCAN+rVV10 had the right sign in 3, and was off by 0.45 eV (55%) on average. One reference was measured in supercritical CO₂, and one is our slope through two measured rates. No barrier of a metal precursor, or on a nitride, was checked. As a rough test of energies, one molecule's ligand exchanges in r²SCAN+rVV10 released this share of a whole cycle's measured heat, which includes the film's condensation: 72% for Al₂O₃. These checks, and any counts of repeated searches, are from calculations in our DFT code, another code. On our DFT code's structures for 81 cases, VASP's barriers and energies differed from that code's by a mean 0.016 eV in r²SCAN+rVV10 (1.4% of their mean size), by 0.009 eV or less in HSE06-D3(BJ) and RPBE (under 1%), and by 0.031 eV in rev-vdW-DF2 (3%). In the 38 quickest of 64 cases that were repeated whole, r²SCAN+rVV10's values differed by a median 0.013 eV (1%). But three of those searches ended with another path or site, and had values up to fourfold, or 1.5 eV, apart.", "In 97 random steps of this kind, searched with one potential, a second search with twice the tries found a path more than 0.1 eV lower, or one with no barrier, in 16, where barriers averaged 0.9 eV. Three slower ones hadn't ended, and neither search can find a mechanism that wasn't among its routes.", "In our DFT code, a finer k-mesh moved barriers and reaction energies by under 0.01 eV on average (under 1%), and by 0.17 eV at most.", "Energies are electronic ones, extrapolated to no smearing, with no zero-point, thermal or entropy terms and no spin–orbit coupling. They hold for this slab and coverage, and the slab's size wasn't varied for this case."], "reacting_bonds": {"site_and_mechanism": "at an OH bonded to two Al, with the proton of a neighbour, an OH bonded to two Al", "bonds_to_form": ["H144–O167", "Al155–O128"], "bonds_to_break": ["O124–H144"], "pairs_that_the_search_drew_together": ["H151–O124"], "bonds_free_to_break_or_stay": ["Al155–O167", "O128–H151"]}, "outcome": "One saddle was found on the path. The path's largest rise is from the adsorbed complex to the products apart.", "values": [{"quantity": "barrier", "definition": "The energy of the saddle less that of the adsorbed complex. The path itself starts 0.18 eV above the latter, and no barrier between those two was calculated.", "eV": {"r²SCAN+rVV10": 0.59, "HSE06-D3(BJ)": 0.63, "rev-vdW-DF2": 0.54, "RPBE": 0.65}, "agreement": "The slab's 3 methods with dispersion span 0.09 eV, or 15% of r²SCAN+rVV10's value.", "zero_point_term_to_add_eV": {"r²SCAN+rVV10": -0.1}}, {"quantity": "saddle's energy from the gas", "definition": "The energy of the saddle less that of the reactants apart. It's negative where the saddle lies below the gas's level.", "eV": {"r²SCAN+rVV10": -1.68, "HSE06-D3(BJ)": -1.7, "rev-vdW-DF2": -1.5, "RPBE": 0.07}, "agreement": "The slab's 3 methods with dispersion agree on the sign, and span 0.20 eV, or 12% of r²SCAN+rVV10's value. RPBE, without dispersion, has the opposite sign to r²SCAN+rVV10."}, {"quantity": "reverse barrier", "definition": "The energy of the saddle less that of the path's end.", "eV": {"r²SCAN+rVV10": 0.38, "HSE06-D3(BJ)": 0.39, "rev-vdW-DF2": 0.32, "RPBE": 0.39}, "agreement": "The slab's 3 methods with dispersion span 0.07 eV, or 18% of r²SCAN+rVV10's value.", "zero_point_term_to_add_eV": {"r²SCAN+rVV10": -0.11}}, {"quantity": "largest rise", "definition": "Each method's own largest rise from one state to a later one, between the reactants and the products, among the states that it calculated. In r²SCAN+rVV10 it's from the adsorbed complex to the products apart.", "eV": {"r²SCAN+rVV10": 1.62, "HSE06-D3(BJ)": 1.52, "rev-vdW-DF2": 1.5, "RPBE": 0.65}, "agreement": "The slab's 3 methods with dispersion span 0.12 eV, or 7% of r²SCAN+rVV10's value."}, {"quantity": "adsorption energy", "definition": "The energy of the adsorbed complex less that of the reactants apart. It's negative where the gas binds, before it reacts. Only places near the reacting sites were searched.", "eV": {"r²SCAN+rVV10": -2.27, "HSE06-D3(BJ)": -2.33, "rev-vdW-DF2": -2.04, "RPBE": -0.58}, "agreement": "The slab's 3 methods with dispersion agree on the sign, and span 0.29 eV, or 13% of r²SCAN+rVV10's value. RPBE, without dispersion, has the same sign as r²SCAN+rVV10."}, {"quantity": "reaction energy", "definition": "The energy of the products apart less that of the reactants apart. It's negative where the step releases energy. The surface after was relaxed from this path's end, and may not be in its lowest form.", "eV": {"r²SCAN+rVV10": -0.65, "HSE06-D3(BJ)": -0.8, "rev-vdW-DF2": -0.54, "RPBE": -0.03}, "agreement": "The slab's 3 methods with dispersion agree on the sign, and span 0.26 eV, or 40% of r²SCAN+rVV10's value."}, {"quantity": "reaction energy to the lowest product found", "definition": "The same equation's energy, to the lowest product of a separate search over sites and conformers, which a learned potential proposed and DFT relaxed. No path to that product was calculated. This case's series take this value. Its route or site, before it relaxed: at an OH bonded to two Al, with that group's own hydrogen, from a start that also touches an OH bonded to two Al. In it O114 is bonded to H135, Al110, Al155 and Al100; O128 is bonded to Al155, Al109 and Al100; Al155 is bonded to O128, O114, C160 and C156.", "eV": {"r²SCAN+rVV10": -1.1, "HSE06-D3(BJ)": -1.25, "rev-vdW-DF2": -0.96, "RPBE": -0.31}, "agreement": "The slab's 3 methods with dispersion agree on the sign, and span 0.29 eV, or 26% of r²SCAN+rVV10's value. RPBE, without dispersion, has the same sign as r²SCAN+rVV10."}, {"quantity": "reaction energy before anything leaves", "definition": "The energy of the path's end less that of the reactants apart.", "eV": {"r²SCAN+rVV10": -2.06, "HSE06-D3(BJ)": -2.09, "rev-vdW-DF2": -1.83, "RPBE": -0.32}, "agreement": "The slab's 3 methods with dispersion agree on the sign, and span 0.26 eV, or 13% of r²SCAN+rVV10's value. RPBE, without dispersion, has the same sign as r²SCAN+rVV10."}, {"quantity": "desorption energy of what leaves", "definition": "The energy of the products apart less that of the path's end. It includes the surface's relaxation afterwards, and no barrier to it was searched for.", "eV": {"r²SCAN+rVV10": 1.41, "HSE06-D3(BJ)": 1.29, "rev-vdW-DF2": 1.28, "RPBE": 0.29}, "agreement": "The slab's 3 methods with dispersion agree on the sign, and span 0.13 eV, or 9% of r²SCAN+rVV10's value. RPBE, without dispersion, has the same sign as r²SCAN+rVV10."}], "rate_constants": {"about": "log₁₀ of rates in s⁻¹ over one saddle at one site, by harmonic transition-state theory. Each takes its method's energies, and r²SCAN+rVV10's quantum vibrations of the atoms that the zero-point terms cover, with those under 50 cm⁻¹ raised to that. The spread is that of the methods with dispersion. It isn't the whole error, since tunnelling, other paths, anharmonic motion and the other atoms' entropy are left out. None is given where a barrier is too low for the theory, or from a molecule that the method binds by under 3kT. They haven't been checked against measurements, and aren't rates of growth or etching.", "tables": [{"of": "From the adsorbed complex over the saddle. The molecule can desorb instead, so this doesn't rank gases by how readily they react. The products lie above this saddle, so the whole step can be far slower.", "rates": [{"celsius": 100, "log10_per_second": {"r²SCAN+rVV10": 5.9, "HSE06-D3(BJ)": 5.4, "rev-vdW-DF2": 6.6, "RPBE": 5.2}, "spread_in_decades": 1.2}, {"celsius": 200, "log10_per_second": {"r²SCAN+rVV10": 7.3, "HSE06-D3(BJ)": 6.9, "rev-vdW-DF2": 7.8, "RPBE": 6.7}, "spread_in_decades": 0.9}, {"celsius": 300, "log10_per_second": {"r²SCAN+rVV10": 8.3, "HSE06-D3(BJ)": 7.9, "rev-vdW-DF2": 8.7, "RPBE": 7.7}, "spread_in_decades": 0.8}, {"celsius": 400, "log10_per_second": {"r²SCAN+rVV10": 8.9, "HSE06-D3(BJ)": 8.6, "rev-vdW-DF2": 9.2, "RPBE": 8.5}, "spread_in_decades": 0.6}]}, {"of": "Backwards from the path's end over the saddle. The molecule can desorb instead, so this doesn't rank gases by how readily they react.", "rates": [{"celsius": 100, "log10_per_second": {"r²SCAN+rVV10": 9.3, "HSE06-D3(BJ)": 9.1, "rev-vdW-DF2": 10.0, "RPBE": 9.1}, "spread_in_decades": 0.9}, {"celsius": 200, "log10_per_second": {"r²SCAN+rVV10": 10.2, "HSE06-D3(BJ)": 10.0, "rev-vdW-DF2": 10.7, "RPBE": 10.0}, "spread_in_decades": 0.7}, {"celsius": 300, "log10_per_second": {"r²SCAN+rVV10": 10.7, "HSE06-D3(BJ)": 10.6, "rev-vdW-DF2": 11.2, "RPBE": 10.6}, "spread_in_decades": 0.6}, {"celsius": 400, "log10_per_second": {"r²SCAN+rVV10": 11.1, "HSE06-D3(BJ)": 11.0, "rev-vdW-DF2": 11.5, "RPBE": 11.0}, "spread_in_decades": 0.5}]}]}, "notes": ["HSE06-D3(BJ)'s exact exchange is on VASP's coarser grid (PRECFOCK = Fast). "], "states": {"about": "All of these are r²SCAN+rVV10's, unless a key names another method. An atom's number is its place in the cell, and a bonded neighbour is any atom within about 1.3 times the sum of the covalent radii, which at a saddle can be a mere contact. Energies count from the surface before the step, with any arriving gas far away. An imaginary wavenumber is from DFT's curvature along a direction that the optimiser's model gave, so its size is roughly a lower limit. Stiff vibrations are the harmonic ones above 1300 cm⁻¹, of the atoms around the reacting bonds alone. A slab's gap and edges are those of the whole thin slab at its k-points, surface states and underside included, so they aren't the material's own. Where a molecule has no bound empty level, its LUMO is a state of its box. The dipole is the whole cell's, and is positive where its positive end is on top. Bader's charges are from VASP's smooth valence density, in basins that critic2 found, and in tests lay up to 0.23 e from those of our DFT code (about 6% of Si's, and 10% of H's). ", "in_order": [{"state": "the surface before the step", "is": "a minimum", "lengths_Å": {"O124–H144": 0.96, "H151–O124": 2.08, "O128–H151": 0.97}, "stiff_vibrations_per_cm": [3583, 3870], "bonded_neighbours_Å": {"O124": "H144 0.96, Al110 1.82, Al103 1.93", "O128": "H151 0.97, Al109 1.82, Al100 1.92", "H144": "O124 0.96", "H151": "O128 0.97"}, "bader_charges_e": {"O124": -1.47, "O128": -1.53, "H144": 0.63, "H151": 0.68}, "gap_eV": {"r²SCAN+rVV10": 4.97, "HSE06-D3(BJ)": 5.65}, "band_edges_from_the_vacuum_eV": {"r²SCAN+rVV10": {"highest_filled": -5.57, "lowest_empty": -0.6}, "HSE06-D3(BJ)": {"highest_filled": -6.32, "lowest_empty": -0.67}}, "dipole_e_Å": 0.85}, {"state": "the arriving gas", "is": "a molecule of AlC₅H₁₃O", "lengths_Å": {"Al155–O167": 1.7}, "bonded_neighbours_Å": {"Al155": "O167 1.70, C156 1.94, C160 1.95", "O167": "C165 1.42, Al155 1.70"}, "bader_charges_e": {"Al155": 2.29, "O167": -1.39}, "homo_lumo_gap_eV": {"r²SCAN+rVV10": 5.95, "HSE06-D3(BJ)": 6.39}}, {"state": "the adsorbed complex", "is": "a minimum off the path, the lowest that was found with the gas whole, which may lie at another site", "energy_eV": -2.27, "lengths_Å": {"Al155–O167": 1.77, "Al155–O128": 1.89, "O167–H135": 1.69}, "bonded_neighbours_Å": {"O128": "H151 0.99, Al155 1.89, Al109 1.90, Al100 2.21", "H135": "O114 0.98", "Al155": "O167 1.77, O128 1.89, C156 1.98, C160 1.98", "O167": "C165 1.42, Al155 1.77"}, "bader_charges_e": {"O128": -1.56, "H135": 0.68, "Al155": 2.38, "O167": -1.38, "sum over the atoms from the gas": 0.04}, "gap_eV": {"r²SCAN+rVV10": 4.98, "HSE06-D3(BJ)": 5.52}, "dipole_e_Å": 0.5}, {"state": "the path's start", "is": "a minimum", "energy_eV": -2.09, "lengths_Å": {"H144–O167": 2.32, "Al155–O128": 1.88, "O124–H144": 0.96, "H151–O124": 1.98, "Al155–O167": 1.77, "O128–H151": 0.99}}, {"state": "the saddle", "is": "a saddle", "energy_eV": -1.68, "lengths_Å": {"H144–O167": 2.08, "Al155–O128": 1.83, "O124–H144": 0.97, "H151–O124": 1.17, "Al155–O167": 1.78, "O128–H151": 1.34}, "angles_deg": {"O124–H144–O167": 124, "Al155–O167–H144": 99, "O167–Al155–O128": 96, "H151–O128–Al155": 99}, "imaginary_wavenumber_per_cm": 683, "bonded_neighbours_Å": {"O124": "H144 0.97, H151 1.17, Al110 1.90, Al103 2.18", "O128": "Al155 1.83, Al109 1.88, Al100 2.01", "H144": "O124 0.97", "H151": "O124 1.17", "Al155": "O167 1.78, O128 1.83, C160 1.98, C156 2.00", "O167": "C165 1.42, Al155 1.78"}, "bader_charges_e": {"O124": -1.44, "O128": -1.59, "H144": 0.68, "H151": 0.65, "Al155": 2.38, "O167": -1.37}, "gap_eV": {"r²SCAN+rVV10": 5.0, "HSE06-D3(BJ)": 5.54}, "dipole_e_Å": 0.47}, {"state": "the path's end", "is": "a minimum", "energy_eV": -2.06, "lengths_Å": {"H144–O167": 1.06, "Al155–O128": 1.75, "O124–H144": 1.41, "H151–O124": 0.98, "Al155–O167": 1.88, "O128–H151": 2.2}, "bonded_neighbours_Å": {"O124": "H151 0.98, Al110 1.86, Al103 1.96", "O128": "Al155 1.75, Al109 1.81, Al100 1.93", "H144": "O167 1.06", "H151": "O124 0.98", "Al155": "O128 1.75, O167 1.88, C160 1.99, C156 1.99", "O167": "H144 1.06, C165 1.45, Al155 1.88"}, "bader_charges_e": {"O124": -1.48, "O128": -1.65, "H144": 0.68, "H151": 0.68, "Al155": 2.38, "O167": -1.35}, "gap_eV": {"r²SCAN+rVV10": 4.99, "HSE06-D3(BJ)": 5.53}, "dipole_e_Å": 0.78}, {"state": "the surface after the step", "is": "a minimum", "lengths_Å": {"Al155–O128": 1.77, "H151–O124": 0.97, "O128–H151": 2.21}, "bonded_neighbours_Å": {"O124": "H151 0.97, Al110 1.81, Al103 1.89", "O128": "Al155 1.77, Al109 1.81, Al100 1.90", "H151": "O124 0.97", "Al155": "O128 1.77, O113 1.89, C160 1.99, C156 1.99"}, "bader_charges_e": {"O124": -1.52, "O128": -1.65, "H151": 0.68, "Al155": 2.37}, "gap_eV": {"r²SCAN+rVV10": 5.1, "HSE06-D3(BJ)": 5.67}, "band_edges_from_the_vacuum_eV": {"r²SCAN+rVV10": {"highest_filled": -6.04, "lowest_empty": -0.93}, "HSE06-D3(BJ)": {"highest_filled": -6.65, "lowest_empty": -0.97}}, "dipole_e_Å": 0.32, "other_bonds_since_the_reactants": "O113–Al155 formed, and Al99–O113 parted"}, {"state": "the leaving gas", "is": "a molecule of C₃H₈O", "lengths_Å": {"H144–O167": 0.96}, "stiff_vibrations_per_cm": [1334, 1384, 2952, 3786], "bonded_neighbours_Å": {"H144": "O167 0.96", "O167": "H144 0.96, C165 1.43"}, "bader_charges_e": {"H144": 0.61, "O167": -1.18}, "homo_lumo_gap_eV": {"r²SCAN+rVV10": 6.25, "HSE06-D3(BJ)": 6.87}}]}, "structures": {"about": "Positions in Å of the reacting groups and the atoms that hold them, with the vacuum along +z. The slab is periodic in its plane, so two bonded atoms may be printed a cell apart. The minima and saddles are r²SCAN+rVV10's.", "the path's start": "Al100 1.74 5.20 11.34; Al103 5.40 8.29 11.38; Al109 3.59 3.10 11.69; Al110 2.69 7.80 11.72; O124 4.23 7.29 12.53; O128 3.26 4.66 12.73; H144 4.46 7.28 13.47; H151 3.96 5.32 12.53; Al155 3.21 4.60 14.62; C156 1.75 5.70 15.41; H157 0.69 5.45 15.23; H158 1.84 6.79 15.31; H159 1.89 5.51 16.49; C160 3.19 2.80 15.43; H161 2.19 2.34 15.39; H162 3.41 2.93 16.50; H163 3.91 2.06 15.07; C164 6.10 6.94 16.08; C165 5.52 5.54 16.02; C166 6.61 4.47 16.04; O167 4.76 5.42 14.82; H168 6.70 7.08 16.98; H169 5.30 7.68 16.08; H170 6.72 7.12 15.20; H171 4.86 5.39 16.89; H172 6.16 3.47 16.01; H173 7.26 4.57 15.17; H174 7.22 4.54 16.95", "the saddle": "Al100 1.76 5.19 11.39; Al103 5.43 8.28 11.31; Al109 3.59 3.18 11.73; Al110 2.63 7.80 11.69; O124 4.15 7.06 12.58; O128 3.23 4.76 12.68; H144 4.42 7.15 13.50; H151 3.87 5.92 12.53; Al155 3.19 4.67 14.51; C156 1.75 5.75 15.38; H157 0.69 5.51 15.24; H158 1.84 6.84 15.31; H159 1.93 5.53 16.44; C160 3.21 2.88 15.38; H161 2.21 2.43 15.39; H162 3.45 3.05 16.44; H163 3.92 2.12 15.04; C164 6.13 6.99 16.06; C165 5.46 5.63 15.99; C166 6.48 4.50 16.05; O167 4.73 5.54 14.78; H168 6.72 7.11 16.97; H169 5.37 7.78 16.04; H170 6.78 7.13 15.19; H171 4.77 5.53 16.85; H172 5.98 3.53 16.03; H173 7.16 4.55 15.19; H174 7.08 4.55 16.97", "the path's end": "Al100 1.79 5.16 11.44; Al103 5.41 8.32 11.36; Al109 3.57 3.15 11.74; Al110 2.67 7.79 11.69; O124 4.24 7.30 12.56; O128 3.14 4.62 12.71; H144 3.97 6.97 13.91; H151 4.46 6.35 12.39; Al155 3.18 4.66 14.46; C156 1.45 4.55 15.44; H157 1.00 3.54 15.41; H158 0.65 5.26 15.20; H159 1.69 4.73 16.50; C160 4.52 3.56 15.43; H161 4.30 2.48 15.40; H162 4.45 3.82 16.50; H163 5.58 3.67 15.18; C164 3.57 8.47 16.07; C165 4.16 7.08 15.98; C166 5.68 7.07 15.94; O167 3.66 6.45 14.77; H168 3.90 8.97 16.98; H169 2.48 8.42 16.07; H170 3.87 9.07 15.21; H171 3.80 6.45 16.80; H172 6.06 6.05 15.92; H173 6.05 7.59 15.05; H174 6.08 7.57 16.83"}, "run_times": ["search for the step's paths with the learned potential PET-MAD and D3(BJ) (174 atoms): 8,114 s on 16 vCPUs (AMD EPYC).", "first guesses at the step's saddles with the learned potential PET-MAD and D3(BJ) (174 atoms): 597 s on 16 vCPUs (AMD EPYC).", "searches for saddles and their ends with a learned potential, and not DFT, 3 runs (174 atoms): 44 to 230 s each on one shared H100.", "turning groups about their bonds, with no energies: 4 s on 4 vCPUs (AMD EPYC).", "relaxations with a learned potential, and not DFT, 2 runs (162 to 174 atoms): 27 to 42 s each on one shared H100.", "checks of the proposed structures with the learned potential PET-MAD and D3(BJ), 2 runs (174 atoms): 85 to 919 s each on 8 vCPUs (AMD EPYC).", "r²SCAN+rVV10 relaxation in VASP, with the learned potential PET-MAD choosing the steps, 10 runs (154 to 174 atoms): 354 to 1,296 s each on 32 vCPUs (AMD EPYC, Intel Xeon).", "r²SCAN+rVV10 single point in VASP, after a rough start in RPBE, 13 runs (154 to 174 atoms): 267 to 472 s each on 32 vCPUs (AMD EPYC, Intel Xeon).", "r²SCAN+rVV10 relaxation of a molecule in VASP, with the learned potential PET-MAD choosing the steps, 3 runs (12 to 20 atoms): 193 to 2,907 s each on 8 vCPUs (AMD EPYC).", "r²SCAN+rVV10 single point of a molecule in VASP, after a rough start in RPBE, 3 runs (12 to 20 atoms): 134 to 180 s each on 8 vCPUs (AMD EPYC).", "r²SCAN+rVV10 search for saddles and their ends in VASP, with the learned potential PET-MAD choosing the steps (174 atoms): 6,768 s on 32 vCPUs (Intel Xeon).", "search for the lowest product with the learned potential PET-MAD and D3(BJ) (174 atoms): 745 s on 16 vCPUs (AMD EPYC).", "rev-vdW-DF2 single point in VASP, after a rough start in RPBE, 6 runs (154 to 174 atoms): 244 to 428 s each on 16 vCPUs (AMD EPYC).", "RPBE single point in VASP, after a rough start in RPBE, 6 runs (154 to 174 atoms): 199 to 436 s each on 16 vCPUs (AMD EPYC, Intel Xeon).", "HSE06-D3(BJ) single point in VASP, after a rough start in RPBE, 6 runs (154 to 174 atoms): 560 to 1,362 s each on 32 vCPUs (AMD EPYC, Intel Xeon).", "rev-vdW-DF2 single point of a molecule in VASP, after a rough start in RPBE, 2 runs (12 to 20 atoms): 77 to 233 s each on 8 vCPUs (AMD EPYC, Intel Xeon).", "RPBE single point of a molecule in VASP, after a rough start in RPBE, 2 runs (12 to 20 atoms): 45 to 55 s each on 8 vCPUs (AMD EPYC, Intel Xeon).", "HSE06-D3(BJ) single point of a molecule in VASP, after a rough start in RPBE, 2 runs (12 to 20 atoms): 65 to 199 s each on 8 vCPUs (AMD EPYC, Intel Xeon).", "r²SCAN+rVV10 force constants by finite differences in VASP, 5 runs (154 to 174 atoms): 8,794 to 12,559 s each on 32 vCPUs (AMD EPYC, Intel Xeon).", "r²SCAN+rVV10 force constants by finite differences in VASP, 2 runs (12 to 20 atoms): 1,145 to 10,054 s each on 8 vCPUs (AMD EPYC)."]}